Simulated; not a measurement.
{"material": "K on 6H-SiC(0001)", "family": "contacts to silicon carbide", "design": {"semiconductor": "6H-SiC", "face": "(0001)", "contact": "K"}, "name": "K on 6H-SiC(0001)", "semiconductor": "6H-SiC", "semiconductor_face": "(0001)", "contact": "K", "contact_structure": "bcc", "contact_space_group": "Im-3m", "spin": "none, so any magnetic order is left out", "terminating_element": null, "segregated_element": null, "method": "Periodic cells of alternating semiconductor and contact, each with two interfaces and its own orientation of the contact, which takes the strain. The learned potential PET-MAD chose each cell's endings and arrangement. Our DFT code then relaxed all but the semiconductor's middle in r²SCAN (PAW, 480 eV). A barrier joins r²SCAN's Fermi level to the bulk's HSE06 band edges through the electrostatic potential in that middle, with spin–orbit coupling in the valence edge. It is the named face's, and the interface energy is the mean of that face's and the opposite one's. The interface energy is against the bulk semiconductor and the strained contact, whose strain energy is the learned potential's, at the chemical potentials given, which are in the middle of any range that is left free, and against the pure element for any added atoms. That with no reservoir has each cell at the potentials that favour it least, of those that the two crystals allow. A relaxation has settled once its forces are under 0.12 eV/Å and the next step promises under 0.03 eV, or once they are under 0.35 eV/Å and two steps have gained under 0.03 eV.", "check_against_measurements": {"summary": "This method failed its comparison with measurements on such contacts. Against 8 published barriers of cleanly laid or reacted contacts on bare 6H-SiC, it was 0.39 eV off (root mean square), and 0.18 eV too high on average. Seven more, on oxygen-covered 3C-SiC, were 0.71 eV too low. Over all 15, the difference between two contacts was 0.51 eV off, which is worse than the 0.41 eV of predicting none, and had the right sign in only 12 of 23 pairs that differ by 0.2 eV or more. Most compounds, and interface energies, are unchecked. The calculated gaps are 0.11 to 0.14 eV under the measured ones in Hara's thesis (Kyoto University). So these values are this method's, and aren't known to be a real contact's.", "properties": {}}, "notes": ["with one cell, the barrier is that of the arrangement found, and another search could give a different one", "on this polar face the barrier is rough, as the potential's slope in the semiconductor's middle is followed in a straight line to the face", "every interface is clean and at 0 K; the search lets the outer 3 to 4 Å of each crystal mix, which for a reactive metal can take up most or all of the contact, as that may be only 11 Å thick", "the search is short and can miss the lowest arrangement, and the barriers have no image lowering or band bending", "the k-mesh is shifted to leave out the zone's centre, so states at a band's very edge aren't sampled; a negative barrier means that the Fermi level lies in the band, and its size is rough", "VASP supplied the band edges' small steps from the k-mesh to the true extrema, and the spin–orbit shift", "the search could add or remove outer atoms, so the element that meets the contact needn't be the one that usually ends this face"], "caution": "Some of these results are doubtful; see the notes after them.", "electron_barrier_eV": 0.01, "hole_barrier_eV": 2.89, "hse06_band_gap_eV": 2.91, "interface_energy_J_per_m2": 2.16, "interface_energy_with_no_reservoir_J_per_m2": 2.39, "values_are": "means over the cells", "cells_without_a_result": 0, "barrier_standard_error_eV": 0.27, "barrier_standard_error_is": "from the 0.27 eV by which such a contact's cells usually scatter", "chemical_potentials_against_the_elements_eV": {"Si": -0.36, "C": -0.36, "K": 0.0}, "cells": [{"contact_face": "(211)", "contact_strains_percent": [5.8, -0.2], "area_angstrom2": 73.8, "formula": "C72K13Si78", "electron_barrier_eV": 0.01, "hole_barrier_eV": 2.89, "interface_energy_J_per_m2": 2.16, "rough_electron_barrier_at_the_opposite_face_eV": 3.17, "k_mesh": [4, 4, 1], "largest_force_eV_per_angstrom": 0.074, "relaxation_settled": true, "thickest_mixed_layer_angstrom": 0.0, "contact_atoms": 13, "contact_atoms_over_3.6_angstrom_from_the_semiconductors": 2, "structure_from_the_learned_potential": {"lattice_angstrom": [[9.23, 0.0, 0.0], [-4.615, 7.993, 0.0], [0.4, -4.648, 30.188]], "species": ["K", "K", "K", "Si", "Si", "Si", "Si", "C", "C", "C", "C", "C", "C", "C", "C", "C", "Si", "Si", "Si", "Si", "Si", "Si", "Si", "Si", "Si", "C", "C", "C", "C", "C", "C", "C", "C", "C", "Si", "Si", "Si", "Si", "Si", "Si", "Si", "Si", "Si", "C", "C", "C", "C", "C", "C", "C", "C", "C", "Si", "Si", "Si", "Si", "Si", "Si", "Si", "Si", "Si", "C", "C", "C", "C", "C", "C", "C", "C", "C", "Si", "Si", "Si", "Si", "Si", "Si", "Si", "Si", "Si", "C", "C", "C", "C", "C", "C", "C", "C", "C", "Si", "Si", "Si", "Si", "Si", "Si", "Si", "Si", "Si", "C", "C", "C", "C", "C", "C", "C", "C", "C", "Si", "Si", "Si", "Si", "Si", "Si", "Si", "Si", "Si", "C", "C", "C", "C", "C", "C", "C", "C", "C", "Si", "Si", "Si", "Si", "Si", "Si", "Si", "Si", "Si", "C", "Si", "C", "C", "C", "C", "C", "C", "C", "C", "Si", "Si", "Si", "Si", "Si", "Si", "Si", "Si", "Si", "Si", "K", "K", "K", "K", "K", "K", "K", "K", "K", "K"], "cartesian_positions_angstrom": [[7.319, 1.788, -13.039], [6.074, 4.982, -10.102], [3.052, 3.727, -9.972], [-0.568, 1.44, -9.861], [0.531, 7.365, -9.862], [2.941, 7.268, -9.664], [6.22, 1.543, -9.677], [-0.074, 1.743, -7.99], [0.052, 7.148, -7.954], [3.072, 1.784, -7.84], [1.534, 4.439, -7.836], [-1.538, 4.46, -7.831], [-3.062, 7.087, -7.827], [4.606, 4.451, -7.795], [3.077, 7.104, -7.808], [6.138, 1.784, -7.813], [1.534, 2.666, -7.344], [0.004, 5.306, -7.315], [3.052, 0.023, -7.288], [3.064, 5.281, -7.254], [4.556, 2.696, -7.266], [-3.07, 5.329, -7.254], [-4.557, 7.96, -7.272], [-1.552, 2.739, -7.279], [6.162, 0.011, -7.193], [-0.006, -0.013, -5.339], [7.684, 2.666, -5.344], [6.146, 5.32, -5.314], [-1.53, 7.976, -5.337], [1.507, 2.654, -5.362], [-0.006, 5.357, -5.37], [1.519, 7.989, -5.316], [4.601, 2.654, -5.319], [3.058, 5.326, -5.315], [3.07, 7.096, -4.729], [6.14, 1.784, -4.731], [4.606, 4.438, -4.742], [-3.073, 7.088, -4.745], [-0.014, 1.763, -4.738], [-1.539, 4.461, -4.751], [-0.019, 7.097, -4.722], [3.057, 1.765, -4.759], [1.512, 4.44, -4.759], [3.077, 7.105, -2.831], [6.153, 1.776, -2.831], [4.615, 4.441, -2.831], [-3.077, 7.105, -2.831], [0.0, 1.776, -2.831], [-1.538, 4.441, -2.831], [0.0, 7.105, -2.831], [3.077, 1.776, -2.831], [1.538, 4.441, -2.831], [1.538, 6.217, -2.204], [4.615, 0.888, -2.204], [3.077, 3.553, -2.204], [4.615, 6.217, -2.204], [7.692, 0.888, -2.204], [6.153, 3.553, -2.204], [-1.538, 6.217, -2.204], [1.538, 0.888, -2.204], [0.0, 3.553, -2.204], [1.538, 6.217, -0.317], [4.615, 0.888, -0.317], [3.077, 3.553, -0.317], [4.615, 6.217, -0.317], [7.692, 0.888, -0.317], [6.153, 3.553, -0.317], [-1.538, 6.217, -0.317], [1.538, 0.888, -0.317], [0.0, 3.553, -0.317], [0.0, 0.0, 0.314], [7.692, 2.664, 0.314], [6.153, 5.329, 0.314], [-1.538, 7.993, 0.314], [1.538, 2.664, 0.314], [0.0, 5.329, 0.314], [1.538, 7.993, 0.314], [4.615, 2.664, 0.314], [3.077, 5.329, 0.314], [0.0, 0.0, 2.206], [7.692, 2.664, 2.206], [6.153, 5.329, 2.206], [-1.538, 7.993, 2.206], [1.538, 2.664, 2.206], [0.0, 5.329, 2.206], [1.538, 7.993, 2.206], [4.615, 2.664, 2.206], [3.077, 5.329, 2.206], [1.538, 6.217, 2.831], [4.615, 0.888, 2.831], [3.077, 3.553, 2.831], [4.615, 6.217, 2.831], [7.692, 0.888, 2.831], [6.153, 3.553, 2.831], [-1.538, 6.217, 2.831], [1.538, 0.888, 2.831], [0.0, 3.553, 2.831], [1.503, 6.228, 4.716], [4.608, 0.886, 4.752], [3.065, 3.55, 4.715], [4.605, 6.21, 4.715], [7.674, 0.89, 4.721], [6.153, 3.544, 4.723], [-1.556, 6.209, 4.745], [1.513, 0.892, 4.738], [-0.016, 3.551, 4.72], [3.061, 7.106, 5.3], [6.15, 1.786, 5.377], [4.618, 4.425, 5.334], [-3.099, 7.102, 5.34], [-0.028, 1.787, 5.356], [-1.55, 4.426, 5.367], [-0.023, 7.1, 5.364], [3.058, 1.786, 5.339], [1.519, 4.438, 5.304], [3.071, 7.104, 7.164], [1.523, 4.439, 7.169], [-3.106, 7.097, 7.241], [3.08, 1.796, 7.244], [4.655, 4.424, 7.236], [-0.017, 1.783, 7.255], [6.147, 1.781, 7.295], [-1.556, 4.421, 7.29], [0.004, 7.105, 7.317], [3.082, 5.314, 7.729], [3.017, 0.028, 7.806], [4.58, 7.993, 7.85], [6.217, 0.021, 7.852], [-0.002, 5.26, 7.841], [1.525, 2.686, 7.837], [6.156, 5.334, 7.938], [4.61, 2.669, 7.95], [-1.543, 2.657, 7.984], [3.077, 5.315, 9.535], [-0.006, 7.098, 9.729], [3.048, 0.011, 9.7], [4.584, 7.979, 9.744], [1.546, 2.69, 9.736], [0.013, 5.301, 9.792], [6.184, -0.02, 9.792], [4.587, 2.663, 9.937], [-1.527, 2.625, 9.937], [6.128, 5.359, 9.91], [3.083, 6.983, 10.345], [1.629, 4.496, 10.35], [4.504, 4.508, 10.419], [-3.093, 7.196, 10.419], [0.081, 1.728, 10.448], [2.994, 1.729, 10.434], [6.154, 1.73, 10.649], [-1.544, 4.44, 10.63], [2.978, 5.396, 12.305], [1.609, 0.823, 12.337], [0.022, 7.09, 12.867], [0.376, 3.615, 13.541], [4.262, 2.648, 13.4], [7.778, 0.464, 13.864], [-3.919, 2.535, 17.639], [1.504, -2.408, 13.594], [-7.231, 0.833, 16.358], [-4.572, -2.726, 17.433], [0.368, -0.239, 19.927], [2.709, -4.187, 20.076]]}, "structure_relaxed_in_r2scan": {"lattice_angstrom": [[9.23, 0.0, 0.0], [-4.615, 7.993, 0.0], [0.457, -4.146, 30.841]], "species": ["K", "K", "K", "Si", "Si", "Si", "Si", "C", "C", "C", "C", "C", "C", "C", "C", "C", "Si", "Si", "Si", "Si", "Si", "Si", "Si", "Si", "Si", "C", "C", "C", "C", "C", "C", "C", "C", "C", "Si", "Si", "Si", "Si", "Si", "Si", "Si", "Si", "Si", "C", "C", "C", "C", "C", "C", "C", "C", "C", "Si", "Si", "Si", "Si", "Si", "Si", "Si", "Si", "Si", "C", "C", "C", "C", "C", "C", "C", "C", "C", "Si", "Si", "Si", "Si", "Si", "Si", "Si", "Si", "Si", "C", "C", "C", "C", "C", "C", "C", "C", "C", "Si", "Si", "Si", "Si", "Si", "Si", "Si", "Si", "Si", "C", "C", "C", "C", "C", "C", "C", "C", "C", "Si", "Si", "Si", "Si", "Si", "Si", "Si", "Si", "Si", "C", "C", "C", "C", "C", "C", "C", "C", "C", "Si", "Si", "Si", "Si", "Si", "Si", "Si", "Si", "Si", "C", "Si", "C", "C", "C", "C", "C", "C", "C", "C", "Si", "Si", "Si", "Si", "Si", "Si", "Si", "Si", "Si", "Si", "K", "K", "K", "K", "K", "K", "K", "K", "K", "K"], "cartesian_positions_angstrom": [[7.133, 2.839, -12.952], [6.153, 5.262, -10.093], [3.267, 3.627, -10.016], [-0.624, 1.435, -9.84], [0.456, 7.369, -9.741], [2.891, 7.264, -9.655], [6.205, 1.533, -9.669], [-0.053, 1.74, -7.991], [0.05, 7.13, -7.888], [3.082, 1.771, -7.819], [1.543, 4.44, -7.824], [-1.529, 4.455, -7.812], [-3.056, 7.095, -7.801], [4.634, 4.446, -7.775], [3.074, 7.103, -7.798], [6.15, 1.771, -7.807], [1.538, 2.662, -7.351], [0.011, 5.311, -7.277], [3.073, 0.01, -7.268], [3.078, 5.292, -7.259], [4.587, 2.677, -7.255], [-3.059, 5.332, -7.239], [-4.576, 7.963, -7.262], [-1.541, 2.709, -7.268], [6.163, 0.003, -7.162], [-0.002, 0.007, -5.342], [7.697, 2.657, -5.345], [6.156, 5.329, -5.301], [-1.524, 7.986, -5.335], [1.521, 2.653, -5.366], [0.003, 5.344, -5.34], [1.54, 7.994, -5.298], [4.617, 2.661, -5.321], [3.075, 5.33, -5.322], [3.085, 7.102, -4.724], [6.157, 1.783, -4.723], [4.614, 4.439, -4.738], [-3.071, 7.11, -4.742], [-0.003, 1.774, -4.736], [-1.529, 4.441, -4.743], [-0.001, 7.102, -4.719], [3.072, 1.773, -4.752], [1.533, 4.437, -4.753], [3.077, 7.105, -2.831], [6.153, 1.776, -2.831], [4.615, 4.441, -2.831], [-3.077, 7.105, -2.831], [0.0, 1.776, -2.831], [-1.538, 4.441, -2.831], [0.0, 7.105, -2.831], [3.077, 1.776, -2.831], [1.538, 4.441, -2.831], [1.538, 6.217, -2.204], [4.615, 0.888, -2.204], [3.077, 3.553, -2.204], [4.615, 6.217, -2.204], [7.692, 0.888, -2.204], [6.153, 3.553, -2.204], [-1.538, 6.217, -2.204], [1.538, 0.888, -2.204], [0.0, 3.553, -2.204], [1.538, 6.217, -0.317], [4.615, 0.888, -0.317], [3.077, 3.553, -0.317], [4.615, 6.217, -0.317], [7.692, 0.888, -0.317], [6.153, 3.553, -0.317], [-1.538, 6.217, -0.317], [1.538, 0.888, -0.317], [0.0, 3.553, -0.317], [0.0, 0.0, 0.314], [7.692, 2.664, 0.314], [6.153, 5.329, 0.314], [-1.538, 7.993, 0.314], [1.538, 2.664, 0.314], [0.0, 5.329, 0.314], [1.538, 7.993, 0.314], [4.615, 2.664, 0.314], [3.077, 5.329, 0.314], [0.0, 0.0, 2.206], [7.692, 2.664, 2.206], [6.153, 5.329, 2.206], [-1.538, 7.993, 2.206], [1.538, 2.664, 2.206], [0.0, 5.329, 2.206], [1.538, 7.993, 2.206], [4.615, 2.664, 2.206], [3.077, 5.329, 2.206], [1.538, 6.217, 2.831], [4.615, 0.888, 2.831], [3.077, 3.553, 2.831], [4.615, 6.217, 2.831], [7.692, 0.888, 2.831], [6.153, 3.553, 2.831], [-1.538, 6.217, 2.831], [1.538, 0.888, 2.831], [0.0, 3.553, 2.831], [1.534, 6.218, 4.72], [4.618, 0.889, 4.748], [3.08, 3.554, 4.727], [4.614, 6.21, 4.727], [7.686, 0.898, 4.729], [6.159, 3.548, 4.731], [-1.538, 6.211, 4.747], [1.536, 0.888, 4.742], [-0.013, 3.55, 4.728], [3.074, 7.116, 5.311], [6.155, 1.786, 5.37], [4.632, 4.429, 5.345], [-3.085, 7.097, 5.346], [-0.009, 1.78, 5.358], [-1.547, 4.431, 5.37], [0.004, 7.101, 5.341], [3.078, 1.785, 5.346], [1.526, 4.435, 5.311], [3.074, 7.116, 7.182], [1.526, 4.432, 7.182], [-3.094, 7.091, 7.247], [3.078, 1.793, 7.249], [4.642, 4.421, 7.241], [-0.012, 1.779, 7.266], [6.155, 1.796, 7.299], [-1.558, 4.425, 7.298], [0.007, 7.098, 7.285], [3.081, 5.323, 7.723], [3.037, 0.019, 7.793], [4.594, 7.987, 7.853], [6.204, 0.028, 7.85], [-0.002, 5.266, 7.848], [1.529, 2.68, 7.855], [6.146, 5.329, 7.949], [4.608, 2.665, 7.951], [-1.533, 2.658, 7.988], [3.081, 5.322, 9.522], [0.007, 7.096, 9.749], [3.066, -0.001, 9.682], [4.574, 7.97, 9.738], [1.533, 2.704, 9.744], [0.009, 5.3, 9.799], [6.178, 0.001, 9.804], [4.585, 2.657, 9.933], [-1.522, 2.65, 9.928], [6.141, 5.348, 9.928], [3.073, 6.986, 10.347], [1.637, 4.499, 10.346], [4.502, 4.502, 10.416], [-3.092, 7.192, 10.415], [0.07, 1.728, 10.44], [2.986, 1.734, 10.419], [6.163, 1.76, 10.684], [-1.52, 4.436, 10.679], [2.999, 5.382, 12.27], [1.623, 0.806, 12.308], [0.134, 7.036, 12.767], [0.474, 3.602, 13.683], [4.239, 2.621, 13.563], [7.879, 0.425, 13.797], [-4.36, 3.314, 18.064], [1.4, -2.429, 13.562], [-6.746, 0.104, 16.424], [-4.211, -4.285, 17.868], [0.595, 0.21, 20.614], [2.697, -3.597, 20.697]]}}], "notes_on_the_results": {"notes": ["at electron barriers under 0.04 eV the Fermi level is inside r²SCAN's own conduction band, whose electrons may hold the barrier up", "the search could add or remove atoms at the chemical potentials given, as if from a reservoir, and the interface energy includes what that gained; had the two crystals been their only source, with pure elements left over, the same cells would give 2.39 J/m², or less if those elements reacted in turn"]}, "run_times": ["structure search with the learned potential PET-MAD, 2 runs (119 to 163 atoms): 456 to 826 s each on 16 vCPUs (AMD EPYC, Intel Xeon).", "r²SCAN relaxation in our DFT code (163 atoms): 497 s on 16 vCPUs (Intel Xeon).", "r²SCAN single point in our DFT code (163 atoms): 662 s on 16 vCPUs (Intel Xeon)."]}